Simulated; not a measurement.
{"subject": "A step of wet etching: the Si–Sn bond of SiF₃–SnH₃, attacked in water by water, with 3 further water molecules", "context": "The cluster is a free molecule that stands for one site of SiGeSn, with no lattice to hold it. The etchant is met in rinses and every aqueous bath. Clusters and etchants are crossed systematically, so this needn't be a workable etch, and one step's rate isn't a film's etch rate.", "cluster_smiles": "F[Si:1](F)(F)[SnH3:2]", "etchant_smiles": "[OH2:3]", "numbered_atoms": "1 is the centre, 2 leaves it, and 3 or an atom like it attacks. Protons on N, O, S and halogens are free to move, so the names are of the starting forms.", "total_charge": 0, "method": {"search": "A learned potential (OrbMol-v2), with a correction for the solvent that we fitted to DFT, searched at random for the complexes, intermediates and saddles, with protons passing directly or by way of the other molecules. It kept only paths on which the named etchant breaks the named bond, though a water may bind the centre too, and which leave the cluster's other bonds whole. So an attack by another of the molecules, on another bond or on a capping group may be faster. Most of that search ran on a quicker network that we taught to copy the potential, which then refined the lowest. All structures are closed shells, so no path by way of radicals, or of the solid's own electrons and holes, was searched.", "structures_and_vibrations": "B3LYP-D4 in PySCF, in a C-PCM continuum of water with SMD's radii (but at least 2 Å for metals), then converged the lowest candidates, followed each saddle downhill to both its ends by relaxations in short steps, and gave the vibrations, by differences of its forces. Its basis is def2-SVP on H to F, and def2-TZVP on heavier atoms without the main groups' f functions, with diffuse functions on N, chalcogens and halogens. Every structure, vibration and energy here is from DFT or beyond. ", "energies": "Final energies are single points by PySCF, in the def2-TZVPD basis with density fitting, in SMD's continuum of water at 25 °C, with SMD18's radii for Br and I and at least 2 Å for each metal. Elements past Kr have def2's scalar-relativistic core potentials, and there is no other relativity, no spin–orbit coupling and no counterpoise correction. The second continuum is C-PCM, with 1.2 times the van der Waals radii (1.32 Å for H, and at least 2.4 Å for metals) and no surface tensions. The values in a vacuum are on the same structures. There most ions with two or more negative charges don't bind their last electrons, which only the basis holds in. CCSD(T) is a composite estimate of its basis limit in a vacuum, with ωB97M-V's solvation energy added: Hartree–Fock in quadruple zeta, MP2's correlation extrapolated from triple and quadruple zeta (both by PySCF), and Psi4's DLPNO-CCSD(T) less its local MP2 in triple zeta, with its normal cut-offs, but for a tight one on pairs and looser ones on triples. The bases are jun-cc-pV(n+d)Z for H, B to F and Al to Cl, cc-pwCVnZ for the d block, and aug-cc-pwCVnZ less its highest diffuse shell for the heavier p block, with core potentials from Cu on. The d block's outer cores and the heavier p block's d shells are correlated, and other cores are frozen. On 14 small reactions of ours, the local approximation was 0.014 eV (0.6% of their mean size) from canonical CCSD(T) on average, and at most 0.04 eV (3%), and bound every complex a little too weakly.", "charges_and_bond_orders": "Charges, Wiberg's bond orders (both in intrinsic atomic orbitals) and frontier levels are ωB97M-V's in SMD. Atoms are numbered by their lines in that point's own structure, and angles are in degrees.", "free_energies": "A free energy adds to each method's energy the zero-point and thermal terms of a rigid rotor and harmonic oscillator, with Grimme's free-rotor entropy for soft modes, at 1 mol/L. Each state is the lowest arrangement that was found for it, with no symmetry number or entropy of conformers, so values are for one bond. Changes of conformer and of hydrogen bonds, the moves of protons away from an intermediate's centre or within the reactants' and products' complexes, and a metal's uptake of water are all taken to be fast.", "barriers_and_rates": "The barrier is the largest rise in free energy along the path, from the separate reactants, their complex, or any intermediate that is reached before that rise's top. B3LYP-D4, with estimated thermal terms, judges which minima off the path are so reached. But where such a minimum seemed deep enough to raise the barrier, and its way in lay within about 30 kJ/mol of that top, ωB97M-V at 25 °C settles it for all methods. Every method's barrier is along the path that is lowest by ωB97M-V, which needn't be its own lowest. Rates are Eyring's, with no tunnelling or recrossing. The continuum is that of pure water at 25 °C at every temperature, which is a rough stand-in for a hot or concentrated bath, and its own entropy is counted in the energy. Bringing molecules together costs a gas's entropy here, so a barrier from the separate reactants probably grows too fast with temperature, by roughly 15 kJ/mol in 100 K, and these rates give no reliable activation energy."}, "known_errors": "These calculations missed their check against measurements, in every method. On 31 measured rates of molecules in water, ωB97M-V's barriers are 13 kJ/mol (17%) off on average, which is over a hundredfold in rate. It orders 49 of 53 clearly different pairs of molecules' rates rightly, but its differences are about as far off as the measured ones are large. Against 19 etch rates of Si, Ge and their compounds, each taken as one site's barrier, it's 27 kJ/mol (30%) off, and orders only 16 of 21 clear pairs rightly, so it doesn't predict selectivities. Its 22 activation energies are 30 kJ/mol (51%) too low on average. No molecule tested an oxidation, fluoride's attack on Si, or any bond of Si or Ge but Si–O, and nothing tested HfO₂, ZrO₂, a low-k film or any III–V compound but AlN. In our own tests, three new searches in place of the one, with an earlier and less thorough way of following them up, moved 102 barriers by 4 kJ/mol (6%) on average, 13 of them by over 10, and by at most 26. Converging and vibrating the structures again in a triple-zeta basis on every atom moved 21 smaller cases' barriers by 1.2 kJ/mol (1.4%) on average, and by at most 4. The forces leave out the grid's response. Adding it, on a finer grid, moved 34 structures' free energies by 0.3 kJ/mol on average (0.4% of a typical barrier), and by at most 3.", "separate_reactants": {"about": "The zero of every level is the cluster alone at 1 mol/L, and the etchant together with its waters at 13.8 mol/L, which is pure water's 55.3 shared among such clusters, each in the continuum.", "cluster": {"centre": "Si2", "centre's_charge": 1.6, "centre's_neighbours": [{"atoms": "Si2–Sn5", "group": "SnH₃, which leaves", "length_ang": 2.579, "bond_order": 0.9, "charge": 0.53}, {"atoms": "Si2–F1", "group": "F", "length_ang": 1.61, "bond_order": 0.64, "charge": -0.58, "hydrogen_bonds_accepted": 0, "angle_from_the_leaving_atom": 114}, {"atoms": "Si2–F3", "group": "F", "length_ang": 1.61, "bond_order": 0.64, "charge": -0.58, "hydrogen_bonds_accepted": 0, "angle_from_the_leaving_atom": 114}, {"atoms": "Si2–F4", "group": "F", "length_ang": 1.61, "bond_order": 0.64, "charge": -0.58, "hydrogen_bonds_accepted": 0, "angle_from_the_leaving_atom": 114}], "highest_filled_eV": -10.569, "lowest_empty_eV": 0.717}, "etchant_with_its_waters": {"molecules": "4 H₂O", "highest_filled_eV": -11.552}}, "mechanism": "associative: the centre takes a new group, and the bond breaks afterwards", "lowest_path_found": [{"point": "the reactants' complex", "molecules": "SiSnH₃F₃ + 4 H₂O", "free_energy_at_25_C_kJ_per_mol": {"ωB97M-V": 22.1, "PBE0-D3(BJ)": 25.2, "r²SCAN-D4": 21.1, "LC-ωPBE-D3(BJ)": 24.6, "CCSD(T)": 26.9, "ωB97M-V in C-PCM": 23.6}, "energy_without_thermal_terms_by_ωB97M-V_kJ_per_mol": -21.9, "centre": "Si2", "centre's_charge": 1.58, "centre's_neighbours": [{"atoms": "Si2–Sn5", "group": "SnH₃, which leaves", "length_ang": 2.568, "bond_order": 0.91, "charge": 0.52}, {"atoms": "Si2–F1", "group": "F", "length_ang": 1.611, "bond_order": 0.64, "charge": -0.58, "hydrogen_bonds_accepted": 0, "angle_from_the_leaving_atom": 119}, {"atoms": "Si2–F3", "group": "F", "length_ang": 1.625, "bond_order": 0.61, "charge": -0.59, "hydrogen_bonds_accepted": 0, "angle_from_the_leaving_atom": 108}, {"atoms": "Si2–F4", "group": "F", "length_ang": 1.61, "bond_order": 0.64, "charge": -0.58, "hydrogen_bonds_accepted": 0, "angle_from_the_leaving_atom": 118}]}, {"point": "saddle 1", "what": "Between the two ends of its descents, Si2–O8 forms.", "unstable_mode_per_cm": "96i", "that_mode_mostly_changes": ["Si2–O8"], "free_energy_at_25_C_kJ_per_mol": {"ωB97M-V": 28.6, "PBE0-D3(BJ)": 29.9, "r²SCAN-D4": 26.4, "LC-ωPBE-D3(BJ)": 29.4, "CCSD(T)": 36.3, "ωB97M-V in C-PCM": 33.2}, "energy_without_thermal_terms_by_ωB97M-V_kJ_per_mol": -23.6, "centre": "Si2", "centre's_charge": 1.57, "centre's_neighbours": [{"atoms": "Si2–Sn5", "group": "SnH₃, which leaves", "length_ang": 2.575, "bond_order": 0.9, "charge": 0.48}, {"atoms": "Si2–F1", "group": "F", "length_ang": 1.622, "bond_order": 0.62, "charge": -0.59, "hydrogen_bonds_accepted": 0, "angle_from_the_leaving_atom": 123}, {"atoms": "Si2–F3", "group": "F", "length_ang": 1.622, "bond_order": 0.62, "charge": -0.59, "hydrogen_bonds_accepted": 0, "angle_from_the_leaving_atom": 123}, {"atoms": "Si2–F4", "group": "F", "length_ang": 1.653, "bond_order": 0.57, "charge": -0.61, "hydrogen_bonds_accepted": 0, "angle_from_the_leaving_atom": 100}, {"atoms": "Si2–O8", "group": "OH₂", "length_ang": 2.22, "bond_order": 0.24, "charge": -0.71, "hydrogen_bonds_accepted": 1, "angle_from_the_leaving_atom": 84}]}, {"point": "intermediate 1", "what": "an adduct", "molecules": "SiSnH₅OF₃ + 3 H₂O", "free_energy_at_25_C_kJ_per_mol": {"ωB97M-V": 19.8, "PBE0-D3(BJ)": 18.4, "r²SCAN-D4": 14.0, "LC-ωPBE-D3(BJ)": 17.9, "CCSD(T)": 26.4, "ωB97M-V in C-PCM": 23.9}, "energy_without_thermal_terms_by_ωB97M-V_kJ_per_mol": -33.4, "centre": "Si2", "centre's_charge": 1.61, "centre's_neighbours": [{"atoms": "Si2–Sn5", "group": "SnH₃, which leaves", "length_ang": 2.584, "bond_order": 0.89, "charge": 0.41}, {"atoms": "Si2–F1", "group": "F", "length_ang": 1.685, "bond_order": 0.54, "charge": -0.63, "hydrogen_bonds_accepted": 0, "angle_from_the_leaving_atom": 94}, {"atoms": "Si2–F3", "group": "F", "length_ang": 1.636, "bond_order": 0.6, "charge": -0.6, "hydrogen_bonds_accepted": 0, "angle_from_the_leaving_atom": 123}, {"atoms": "Si2–F4", "group": "F", "length_ang": 1.636, "bond_order": 0.6, "charge": -0.6, "hydrogen_bonds_accepted": 0, "angle_from_the_leaving_atom": 121}, {"atoms": "Si2–O7", "group": "OH₂", "length_ang": 1.914, "bond_order": 0.39, "charge": -0.73, "hydrogen_bonds_accepted": 0, "angle_from_the_leaving_atom": 92}]}, {"point": "saddle 2", "what": "Between the two ends of its descents, H16 moves from O7 to O9.", "unstable_mode_per_cm": "481i", "that_mode_mostly_changes": ["O7–H16", "O9–H16"], "free_energy_at_25_C_kJ_per_mol": {"ωB97M-V": 16.2, "PBE0-D3(BJ)": 12.6, "r²SCAN-D4": 2.7, "LC-ωPBE-D3(BJ)": 11.8, "CCSD(T)": 27.8, "ωB97M-V in C-PCM": 18.6}, "energy_without_thermal_terms_by_ωB97M-V_kJ_per_mol": -23.4, "note": "By ωB97M-V, with the thermal terms, it lies under a neighbouring minimum, and so is no barrier from that side.", "centre": "Si2", "centre's_charge": 1.61, "centre's_neighbours": [{"atoms": "Si2–Sn5", "group": "SnH₃, which leaves", "length_ang": 2.582, "bond_order": 0.87, "charge": 0.39}, {"atoms": "Si2–F1", "group": "F", "length_ang": 1.704, "bond_order": 0.5, "charge": -0.65, "hydrogen_bonds_accepted": 0, "angle_from_the_leaving_atom": 93}, {"atoms": "Si2–F3", "group": "F", "length_ang": 1.645, "bond_order": 0.59, "charge": -0.6, "hydrogen_bonds_accepted": 0, "angle_from_the_leaving_atom": 123}, {"atoms": "Si2–F4", "group": "F", "length_ang": 1.734, "bond_order": 0.46, "charge": -0.63, "hydrogen_bonds_accepted": 1, "angle_from_the_leaving_atom": 89}, {"atoms": "Si2–O7", "group": "OH", "length_ang": 1.705, "bond_order": 0.62, "charge": -0.79, "hydrogen_bonds_accepted": 1, "angle_from_the_leaving_atom": 123}], "other_changing_bonds": [{"atoms": "O7–H16", "length_ang": 1.219, "bond_order": 0.4}, {"atoms": "O9–H16", "length_ang": 1.194, "bond_order": 0.43}], "other_imaginary_modes_counted_as_real_per_cm": ["80i"]}, {"point": "intermediate 2", "what": "an adduct", "molecules": "SiSnH₄OF₃⁻ + H₃O⁺ + 2 H₂O", "free_energy_at_25_C_kJ_per_mol": {"ωB97M-V": 18.6, "PBE0-D3(BJ)": 14.1, "r²SCAN-D4": 8.1, "LC-ωPBE-D3(BJ)": 15.7, "CCSD(T)": 29.8, "ωB97M-V in C-PCM": 26.3}, "energy_without_thermal_terms_by_ωB97M-V_kJ_per_mol": -36.9, "centre": "Si2", "centre's_charge": 1.62, "centre's_neighbours": [{"atoms": "Si2–Sn5", "group": "SnH₃, which leaves", "length_ang": 2.583, "bond_order": 0.86, "charge": 0.39}, {"atoms": "Si2–F1", "group": "F", "length_ang": 1.645, "bond_order": 0.59, "charge": -0.6, "hydrogen_bonds_accepted": 0, "angle_from_the_leaving_atom": 123}, {"atoms": "Si2–F3", "group": "F", "length_ang": 1.734, "bond_order": 0.46, "charge": -0.63, "hydrogen_bonds_accepted": 1, "angle_from_the_leaving_atom": 91}, {"atoms": "Si2–F4", "group": "F", "length_ang": 1.717, "bond_order": 0.49, "charge": -0.65, "hydrogen_bonds_accepted": 0, "angle_from_the_leaving_atom": 90}, {"atoms": "Si2–O7", "group": "OH", "length_ang": 1.694, "bond_order": 0.66, "charge": -0.86, "hydrogen_bonds_accepted": 1, "angle_from_the_leaving_atom": 122}]}, {"point": "saddle 3", "what": "Between the two ends of its descents, Si2–Sn5 breaks.", "unstable_mode_per_cm": "93i", "that_mode_mostly_changes": ["Si2–Sn5"], "free_energy_at_25_C_kJ_per_mol": {"ωB97M-V": 55.2, "PBE0-D3(BJ)": 51.1, "r²SCAN-D4": 39.1, "LC-ωPBE-D3(BJ)": 71.3, "CCSD(T)": 65.4, "ωB97M-V in C-PCM": 66.6}, "energy_without_thermal_terms_by_ωB97M-V_kJ_per_mol": 4.8, "centre": "Si2", "centre's_charge": 1.96, "centre's_neighbours": [{"atoms": "Si2–Sn5", "group": "SnH₃, which leaves", "length_ang": 3.159, "bond_order": 0.36, "charge": -0.03}, {"atoms": "Si2–F1", "group": "F", "length_ang": 1.61, "bond_order": 0.62, "charge": -0.57, "hydrogen_bonds_accepted": 0, "angle_from_the_leaving_atom": 80}, {"atoms": "Si2–F3", "group": "F", "length_ang": 1.632, "bond_order": 0.58, "charge": -0.61, "hydrogen_bonds_accepted": 0, "angle_from_the_leaving_atom": 173}, {"atoms": "Si2–F4", "group": "F", "length_ang": 1.62, "bond_order": 0.6, "charge": -0.57, "hydrogen_bonds_accepted": 1, "angle_from_the_leaving_atom": 80}, {"atoms": "Si2–O8", "group": "OH", "length_ang": 1.611, "bond_order": 0.82, "charge": -0.91, "hydrogen_bonds_accepted": 0, "angle_from_the_leaving_atom": 89}]}, {"point": "intermediate 3", "what": "an intermediate with the bond broken and a new group on the centre", "molecules": "SiHOF₃ + SnH₃⁻ + H₃O⁺ + 2 H₂O", "free_energy_at_25_C_kJ_per_mol": {"ωB97M-V": 33.8, "PBE0-D3(BJ)": 26.0, "r²SCAN-D4": 8.8, "LC-ωPBE-D3(BJ)": 54.4, "CCSD(T)": 37.6, "ωB97M-V in C-PCM": 41.7}, "energy_without_thermal_terms_by_ωB97M-V_kJ_per_mol": -9.3, "centre": "Si2", "centre's_charge": 2.13, "centre's_neighbours": [{"atoms": "Si2–Sn5", "group": "SnH₃, which leaves", "length_ang": 4.628, "bond_order": 0, "charge": -0.09}, {"atoms": "Si2–F1", "group": "F", "length_ang": 1.588, "bond_order": 0.66, "charge": -0.56, "hydrogen_bonds_accepted": 0, "angle_from_the_leaving_atom": 46}, {"atoms": "Si2–F3", "group": "F", "length_ang": 1.587, "bond_order": 0.66, "charge": -0.57, "hydrogen_bonds_accepted": 0, "angle_from_the_leaving_atom": 152}, {"atoms": "Si2–F4", "group": "F", "length_ang": 1.593, "bond_order": 0.64, "charge": -0.57, "hydrogen_bonds_accepted": 0, "angle_from_the_leaving_atom": 81}, {"atoms": "Si2–O8", "group": "OH", "length_ang": 1.582, "bond_order": 0.87, "charge": -0.93, "hydrogen_bonds_accepted": 0, "angle_from_the_leaving_atom": 92}]}, {"point": "saddle 4", "what": "Between the two ends of its descents, H13 moves from O6 to Sn5.", "unstable_mode_per_cm": "1249i", "that_mode_mostly_changes": ["O6–H13", "Sn5–H13"], "free_energy_at_25_C_kJ_per_mol": {"ωB97M-V": 36.3, "PBE0-D3(BJ)": 29.9, "r²SCAN-D4": 12.7, "LC-ωPBE-D3(BJ)": 47.0, "CCSD(T)": 41.1, "ωB97M-V in C-PCM": 36.1}, "energy_without_thermal_terms_by_ωB97M-V_kJ_per_mol": 4.1, "centre": "Si2", "centre's_charge": 2.13, "centre's_neighbours": [{"atoms": "Si2–Sn5", "group": "SnH₃, which leaves", "length_ang": 4.329, "bond_order": 0, "charge": 0.08}, {"atoms": "Si2–F1", "group": "F", "length_ang": 1.592, "bond_order": 0.65, "charge": -0.57, "hydrogen_bonds_accepted": 0, "angle_from_the_leaving_atom": 164}, {"atoms": "Si2–F3", "group": "F", "length_ang": 1.587, "bond_order": 0.65, "charge": -0.57, "hydrogen_bonds_accepted": 0, "angle_from_the_leaving_atom": 89}, {"atoms": "Si2–F4", "group": "F", "length_ang": 1.589, "bond_order": 0.65, "charge": -0.57, "hydrogen_bonds_accepted": 0, "angle_from_the_leaving_atom": 63}, {"atoms": "Si2–O9", "group": "OH", "length_ang": 1.581, "bond_order": 0.86, "charge": -0.93, "hydrogen_bonds_accepted": 0, "angle_from_the_leaving_atom": 67}], "other_changing_bonds": [{"atoms": "Sn5–H13", "length_ang": 2.033, "bond_order": 0.53}, {"atoms": "O6–H13", "length_ang": 1.219, "bond_order": 0.4}]}, {"point": "the products' complex", "molecules": "SiHOF₃ + SnH₄ + 3 H₂O", "free_energy_at_25_C_kJ_per_mol": {"ωB97M-V": -69.3, "PBE0-D3(BJ)": -60.3, "r²SCAN-D4": -72.2, "LC-ωPBE-D3(BJ)": -66.4, "CCSD(T)": -69.8, "ωB97M-V in C-PCM": -65.7}, "energy_without_thermal_terms_by_ωB97M-V_kJ_per_mol": -96.5, "centre": "Si2", "centre's_charge": 2.12, "centre's_neighbours": [{"atoms": "Si2–Sn5", "group": "SnH₄, which leaves", "length_ang": 4.31, "bond_order": 0, "charge": 0.66}, {"atoms": "Si2–F1", "group": "F", "length_ang": 1.593, "bond_order": 0.65, "charge": -0.57, "hydrogen_bonds_accepted": 0}, {"atoms": "Si2–F3", "group": "F", "length_ang": 1.588, "bond_order": 0.65, "charge": -0.57, "hydrogen_bonds_accepted": 0}, {"atoms": "Si2–F4", "group": "F", "length_ang": 1.59, "bond_order": 0.65, "charge": -0.57, "hydrogen_bonds_accepted": 0}, {"atoms": "Si2–O9", "group": "OH", "length_ang": 1.58, "bond_order": 0.87, "charge": -0.94, "hydrogen_bonds_accepted": 0}]}], "barrier": {"at_25_C_kJ_per_mol": {"ωB97M-V": 55.2, "PBE0-D3(BJ)": 51.1, "r²SCAN-D4": 39.1, "LC-ωPBE-D3(BJ)": 71.3, "CCSD(T)": 65.4, "ωB97M-V in C-PCM": 66.6}, "range_over_the_methods_kJ_per_mol": 32.2, "that_range_as_percent_of_ωB97M-V's_barrier": 58, "by_ωB97M-V_it_runs": "from the separate reactants to saddle 3", "its_parts_by_ωB97M-V_kJ_per_mol": {"energy_in_a_vacuum": 84.9, "the_continuum": -80.2, "zero_point_energy": 3.6, "thermal_enthalpy": -2.3, "minus_T_times_entropy": 49.2}, "the_same_rise_by_the_structures'_B3LYP-D4_kJ_per_mol": 57.5}, "rates": [{"celsius": 25, "barrier_by_ωB97M-V_kJ_per_mol": 55.2, "log10_of_the_rate_per_second_in_pure_water": {"ωB97M-V": 3.1, "PBE0-D3(BJ)": 3.8, "r²SCAN-D4": 5.9, "LC-ωPBE-D3(BJ)": 0.3, "CCSD(T)": 1.3, "ωB97M-V in C-PCM": 1.1}}, {"celsius": 80, "barrier_by_ωB97M-V_kJ_per_mol": 64.8, "log10_of_the_rate_per_second_in_pure_water": {"ωB97M-V": 3.3, "PBE0-D3(BJ)": 3.9, "r²SCAN-D4": 5.7, "LC-ωPBE-D3(BJ)": 0.9, "CCSD(T)": 1.8, "ωB97M-V in C-PCM": 1.6}}, {"celsius": 160, "barrier_by_ωB97M-V_kJ_per_mol": 78.9, "log10_of_the_rate_per_second_in_pure_water": {"ωB97M-V": 3.4, "PBE0-D3(BJ)": 3.9, "r²SCAN-D4": 5.4, "LC-ωPBE-D3(BJ)": 1.5, "CCSD(T)": 2.2, "ωB97M-V in C-PCM": 2.1}}], "other_minima": [{"point": "intermediate 4", "what": "an adduct", "molecules": "SiSnH₇O₂F₃ + 2 H₂O", "free_energy_at_25_C_kJ_per_mol": {"ωB97M-V": 26.2, "PBE0-D3(BJ)": 32.7, "r²SCAN-D4": 20.1, "LC-ωPBE-D3(BJ)": 28.3, "CCSD(T)": 38.8, "ωB97M-V in C-PCM": 24.7}, "energy_without_thermal_terms_by_ωB97M-V_kJ_per_mol": -29.2, "centre": "Si2", "centre's_charge": 1.63, "centre's_neighbours": [{"atoms": "Si2–Sn5", "group": "SnH₃, which leaves", "length_ang": 2.619, "bond_order": 0.81, "charge": 0.32}, {"atoms": "Si2–F1", "group": "F", "length_ang": 1.68, "bond_order": 0.51, "charge": -0.63, "hydrogen_bonds_accepted": 0, "angle_from_the_leaving_atom": 94}, {"atoms": "Si2–F3", "group": "F", "length_ang": 1.676, "bond_order": 0.53, "charge": -0.63, "hydrogen_bonds_accepted": 0, "angle_from_the_leaving_atom": 96}, {"atoms": "Si2–F4", "group": "F", "length_ang": 1.687, "bond_order": 0.51, "charge": -0.64, "hydrogen_bonds_accepted": 0, "angle_from_the_leaving_atom": 94}, {"atoms": "Si2–O7", "group": "OH₂", "length_ang": 1.887, "bond_order": 0.41, "charge": -0.69, "hydrogen_bonds_accepted": 0, "angle_from_the_leaving_atom": 175}, {"atoms": "Si2–O8", "group": "OH₂", "length_ang": 1.961, "bond_order": 0.35, "charge": -0.69, "hydrogen_bonds_accepted": 0, "angle_from_the_leaving_atom": 89}]}], "ways_into_side_wells": [{"from": "intermediate 1", "to": "intermediate 4", "point": "saddle 5", "what": "Between the two ends of its descents, Si2–O8 forms.", "unstable_mode_per_cm": "58i", "that_mode_mostly_changes": ["Si2–O8"], "free_energy_at_25_C_kJ_per_mol": {"ωB97M-V": 34.8, "PBE0-D3(BJ)": 42.5, "r²SCAN-D4": 30.8, "LC-ωPBE-D3(BJ)": 38.4, "CCSD(T)": 45.4, "ωB97M-V in C-PCM": 33.2}, "energy_without_thermal_terms_by_ωB97M-V_kJ_per_mol": -11.4, "centre": "Si2", "centre's_charge": 1.61, "centre's_neighbours": [{"atoms": "Si2–Sn5", "group": "SnH₃, which leaves", "length_ang": 2.596, "bond_order": 0.86, "charge": 0.38}, {"atoms": "Si2–F1", "group": "F", "length_ang": 1.646, "bond_order": 0.57, "charge": -0.61, "hydrogen_bonds_accepted": 0, "angle_from_the_leaving_atom": 106}, {"atoms": "Si2–F3", "group": "F", "length_ang": 1.685, "bond_order": 0.52, "charge": -0.63, "hydrogen_bonds_accepted": 0, "angle_from_the_leaving_atom": 91}, {"atoms": "Si2–F4", "group": "F", "length_ang": 1.683, "bond_order": 0.52, "charge": -0.63, "hydrogen_bonds_accepted": 0, "angle_from_the_leaving_atom": 92}, {"atoms": "Si2–O7", "group": "OH₂", "length_ang": 1.802, "bond_order": 0.5, "charge": -0.69, "hydrogen_bonds_accepted": 0, "angle_from_the_leaving_atom": 157}, {"atoms": "Si2–O8", "group": "OH₂", "length_ang": 2.674, "bond_order": 0.11, "charge": -0.77, "hydrogen_bonds_accepted": 0, "angle_from_the_leaving_atom": 82}], "other_imaginary_modes_counted_as_real_per_cm": ["32i"]}], "net_reaction": {"about": "That bond's reaction with the neutral reagent, between separate molecules in the continuum with no explicit water, each at 1 mol/L but for water, which is pure. Against eight measured equilibria, ωB97M-V's net reactions are 28 kJ/mol (109%) too favourable for the four in which HF replaces a borate's OH, and 6 (47%) off on average for the rest.", "smiles": "F[Si](F)(F)[SnH3] + O >> O[Si](F)(F)F + [SnH4]", "free_energy_at_25_C_kJ_per_mol": {"ωB97M-V": -95.4, "PBE0-D3(BJ)": -83.3, "r²SCAN-D4": -99.1, "LC-ωPBE-D3(BJ)": -88.4, "CCSD(T)": -97.0, "ωB97M-V in C-PCM": -105.6}, "energy_without_thermal_terms_by_ωB97M-V_kJ_per_mol": -77.6}, "other_saddles_or_held_points": {"about": "These are the structures' own B3LYP-D4 energies, with no thermal terms, above the reactants' complex. None is on the paths above.", "list": [{"between": ["intermediate 3", "an intermediate with the bond broken and a new group on the centre"], "is_a_saddle": false, "energy_kJ_per_mol": 22.7, "changing_bonds_ang": ["Si–O 3.37"]}, {"between": ["the products' complex", "an intermediate with the bond broken and a new group on the centre"], "is_a_saddle": true, "energy_kJ_per_mol": 23.3, "changing_bonds_ang": ["Sn–H 1.99", "O–H 1.25"]}, {"between": ["the products' complex", "an intermediate with the bond broken and a new group on the centre"], "is_a_saddle": true, "energy_kJ_per_mol": 30.6, "changing_bonds_ang": ["Sn–H 1.99", "O–H 1.09", "O–H 1.35", "O–H 1.25"]}, {"between": ["intermediate 4", "an intermediate with the bond broken and a new group on the centre"], "is_a_saddle": true, "energy_kJ_per_mol": 43.4, "changing_bonds_ang": ["Si–Sn 3.42", "O–H 1.08", "O–H 1.08", "O–H 1.38", "O–H 1.38"]}, {"between": ["intermediate 4", "an intermediate with the bond broken and a new group on the centre"], "is_a_saddle": true, "energy_kJ_per_mol": 45.5, "changing_bonds_ang": ["Si–Sn 3.39", "O–H 1.45", "O–H 1.05"]}]}, "starts_in_the_search": 8162, "series": ["MF₃–M′H₃, in which what changes is the elements M and M′", "SiF₃–SnH₃ with each etchant"], "structures_ang": {"the separate cluster": ["F 1.428 -1.895 -0.306", "Si 1.180 -0.327 -0.040", "F 2.034 0.405 -1.192", "F 2.000 -0.024 1.311", "Sn -1.304 0.361 0.045", "H -2.051 -0.319 -1.328", "H -1.344 2.065 0.016", "H -1.942 -0.267 1.495"], "the reactants' complex": ["F -2.154 -1.508 -1.255", "Si -0.629 -1.892 -0.905", "F -0.398 -3.153 -1.905", "F 0.302 -0.776 -1.599", "Sn -0.036 -2.635 1.480", "O 1.569 2.456 -1.133", "O 1.538 1.080 1.252", "O -1.169 2.315 -1.260", "O -1.014 0.327 0.578", "H -1.268 -2.117 2.539", "H 1.461 -1.918 1.878", "H 0.096 -4.341 1.490", "H 1.929 3.343 -0.980", "H -0.187 2.432 -1.309", "H 1.669 1.983 -0.269", "H 2.068 0.270 1.299", "H -1.192 1.050 -0.079", "H -1.430 1.997 -2.138", "H 0.611 0.762 1.129", "H -1.767 0.324 1.187"], "saddle 1": ["F -1.866 -0.683 -2.449", "Si -2.194 -0.871 -0.872", "F -2.147 -2.445 -0.483", "F -3.838 -0.778 -1.019", "Sn -1.814 0.998 0.857", "O 2.779 1.152 0.696", "O 1.527 0.758 -1.694", "O 0.003 -1.154 -0.725", "O 1.334 -0.937 1.772", "H -1.501 0.285 2.381", "H -0.486 1.969 0.397", "H -3.230 1.957 0.956", "H 3.719 0.918 0.700", "H 2.033 0.988 -0.872", "H 0.559 -0.423 -1.147", "H 1.011 1.551 -1.907", "H 0.295 -1.983 -1.140", "H 0.804 -1.102 0.962", "H 0.689 -0.609 2.418", "H 2.325 0.409 1.167"], "intermediate 1": ["F 0.189 2.389 3.004", "Si 0.551 1.728 1.497", "F 2.059 1.322 1.982", "F 0.399 3.183 0.766", "Sn -1.425 0.063 1.550", "O -0.676 0.779 -2.086", "O 1.132 1.109 -0.218", "O -0.328 -1.953 -1.729", "O 2.050 -1.332 -0.446", "H -2.624 0.514 0.404", "H -2.176 0.012 3.095", "H -0.927 -1.532 1.156", "H -1.548 1.013 -1.729", "H -0.651 -0.206 -2.058", "H 1.548 0.186 -0.236", "H 0.427 1.088 -0.943", "H -0.950 -2.257 -1.046", "H -0.405 -2.597 -2.452", "H 2.097 -1.813 0.395", "H 1.257 -1.695 -0.906"], "saddle 2": ["F -0.178 0.384 2.491", "Si 0.662 0.655 1.035", "F 1.204 2.101 1.600", "F 1.484 0.963 -0.461", "Sn 2.019 -1.529 1.272", "O -3.180 0.504 1.316", "O -0.815 0.756 0.190", "O 1.154 -0.416 -2.806", "O -1.204 0.514 -2.178", "H 1.655 -2.445 2.685", "H 3.718 -1.244 1.299", "H 1.746 -2.576 -0.070", "H -3.374 1.235 1.924", "H -3.269 -0.296 1.859", "H -1.681 0.646 0.690", "H -1.001 0.671 -1.012", "H 1.510 -0.043 -1.972", "H 1.225 -1.379 -2.703", "H -1.328 1.379 -2.607", "H -0.348 0.121 -2.550"], "intermediate 2": ["F 1.443 -3.107 -0.919", "Si 1.095 -1.612 -0.327", "F -0.527 -1.792 -0.913", "F 2.710 -1.456 0.234", "Sn 0.216 -1.220 2.070", "O -2.480 0.075 -1.155", "O 1.309 -0.340 -1.424", "O -0.101 2.653 0.930", "O -0.433 1.586 -1.385", "H -1.482 -1.433 2.267", "H 0.977 -2.208 3.259", "H 0.538 0.403 2.577", "H -1.930 -0.734 -1.069", "H -2.998 -0.048 -1.967", "H 2.206 0.031 -1.417", "H 0.281 0.863 -1.458", "H 0.633 3.289 0.956", "H 0.156 1.943 1.548", "H -1.322 1.070 -1.332", "H -0.291 2.038 -0.474"], "saddle 3": ["F 0.737 1.608 -3.039", "Si 0.111 1.755 -1.563", "F -0.217 3.350 -1.676", "F -1.427 1.263 -1.432", "Sn 0.544 -1.373 -1.655", "O -2.265 0.778 1.327", "O -0.657 -1.135 1.725", "O 1.036 1.811 -0.245", "O 1.743 -0.172 1.503", "H 2.041 -2.219 -1.196", "H 0.176 -2.409 -3.051", "H -0.485 -2.337 -0.520", "H -3.185 0.541 1.531", "H -2.253 0.984 0.374", "H -0.688 -1.691 0.896", "H -1.329 -0.350 1.575", "H 1.317 1.015 0.265", "H 0.285 -0.744 1.729", "H 2.183 0.189 2.291", "H 2.334 -0.865 1.162"], "intermediate 3": ["F 0.686 1.376 -2.441", "Si 0.083 2.146 -1.191", "F -0.041 3.672 -1.607", "F -1.411 1.615 -1.038", "Sn 0.814 -2.313 -2.190", "O -2.358 0.700 1.605", "O -0.719 -1.192 1.149", "O 0.947 2.040 0.129", "O 1.706 -0.274 1.078", "H 2.051 -1.493 -1.135", "H 0.755 -3.707 -1.044", "H -0.554 -1.507 -1.275", "H -3.244 0.384 1.846", "H -2.478 1.202 0.782", "H -0.720 -1.391 0.152", "H -1.398 -0.429 1.328", "H 1.280 1.178 0.528", "H 0.215 -0.835 1.310", "H 2.414 -0.369 1.736", "H 1.971 -0.804 0.280"], "saddle 4": ["F -1.164 -3.098 2.306", "Si -0.068 -2.270 1.502", "F 1.318 -2.974 1.824", "F -0.390 -2.529 -0.032", "Sn 1.974 0.209 -1.401", "O 0.699 2.597 0.386", "O -1.895 0.025 -1.602", "O -1.430 1.110 0.792", "O -0.011 -0.743 1.910", "H 3.252 0.327 -2.604", "H 2.502 -1.273 -0.613", "H 0.742 -0.523 -2.447", "H 1.275 1.757 -0.283", "H -1.001 -0.166 -1.951", "H -2.294 0.619 -2.256", "H -0.606 -0.028 1.512", "H -1.685 0.752 -0.107", "H -0.169 2.134 0.614", "H -2.248 1.395 1.231", "H 1.199 2.678 1.219"], "the products' complex": ["F -1.200 -3.104 2.221", "Si -0.052 -2.341 1.423", "F 1.292 -3.116 1.757", "F -0.375 -2.602 -0.113", "Sn 2.201 -0.104 -1.491", "O 0.167 3.294 0.805", "O -1.961 0.174 -1.547", "O -1.477 1.018 0.958", "O 0.090 -0.816 1.810", "H 3.528 0.041 -2.563", "H 2.475 -1.400 -0.409", "H 0.785 -0.418 -2.404", "H 2.010 1.350 -0.613", "H -1.084 -0.026 -1.919", "H -2.334 0.844 -2.141", "H -0.554 -0.086 1.498", "H -1.723 0.748 0.030", "H -0.435 2.521 0.875", "H -2.311 1.087 1.450", "H 0.958 2.935 0.374"], "intermediate 4": ["F -1.087 0.328 0.842", "Si 0.378 -0.406 1.210", "F 0.259 -0.122 2.858", "F 1.978 -0.936 1.302", "Sn -0.637 -2.819 1.290", "O -0.889 0.888 -2.343", "O 1.114 1.318 1.000", "O 0.595 -0.611 -0.729", "O 0.133 2.908 -0.760", "H 0.422 -4.090 0.754", "H -2.044 -3.056 0.295", "H -1.168 -3.392 2.843", "H -1.840 0.695 -2.301", "H -0.659 0.853 -3.286", "H 2.082 1.354 0.920", "H 0.711 1.966 0.314", "H 0.029 -0.062 -1.349", "H 1.507 -0.599 -1.064", "H -0.320 2.304 -1.393", "H -0.564 3.479 -0.401"], "saddle 5": ["F 1.659 -1.855 -1.290", "Si 0.646 -1.068 -0.259", "F -0.785 -1.445 -1.065", "F 1.851 -0.343 0.665", "Sn 0.091 -2.780 1.613", "O -1.856 1.461 -1.400", "O 0.562 0.493 -1.154", "O -1.007 0.472 1.171", "O 2.060 2.492 -0.482", "H -0.141 -4.385 1.014", "H 1.297 -2.922 2.843", "H -1.371 -2.410 2.458", "H -2.490 0.982 -1.958", "H -1.933 2.393 -1.662", "H -0.351 0.856 -1.376", "H 1.153 1.268 -0.857", "H -1.620 -0.081 1.680", "H -1.559 0.886 0.480", "H 2.039 2.668 0.473", "H 1.756 3.316 -0.895"]}, "run_times": ["search by a learned potential (OrbMol-v2) plus a model of solvation, 3 runs (12 to 20 atoms): 147 to 1,201 s each on 16 vCPUs (AMD EPYC, Intel Xeon).", "convergence of saddles, with the descents to their ends, by B3LYP-D4 in C-PCM water, in PySCF, 12 runs (20 atoms): 221 to 615 s each on 8 vCPUs (AMD EPYC, Intel Xeon).", "relaxation of the lowest candidates by B3LYP-D4 in C-PCM water, in PySCF, 8 runs (20 atoms): 165 to 361 s each on 8 vCPUs (AMD EPYC, Intel Xeon).", "vibrations by B3LYP-D4 in C-PCM water, in PySCF, 12 runs (20 atoms): 331 to 442 s each on 16 vCPUs (AMD EPYC, Intel Xeon).", "def2-TZVPD single points in PySCF, in four functionals in SMD water, and in ωB97M-V also in C-PCM and a vacuum, 21 runs (3 to 20 atoms): 18 to 592 s each on 4 vCPUs (AMD EPYC, Intel Xeon).", "search by a learned potential (OrbMol-v2) plus a model of solvation, 4 runs (3 to 8 atoms): 10 to 125 s each on 4 vCPUs (AMD EPYC).", "relaxation of the lowest candidates by B3LYP-D4 in C-PCM water, in PySCF, 5 runs (3 to 12 atoms): 13 to 202 s each on 4 vCPUs (AMD EPYC).", "vibrations by B3LYP-D4 in C-PCM water, in PySCF, 5 runs (3 to 12 atoms): 7 to 235 s each on 4 vCPUs (AMD EPYC, Intel Xeon)."]}